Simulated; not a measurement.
{"formula": "BiP5O14", "space_group": "Pnma", "property": "spin–orbit splittings at the band edges", "method": {"name": "r²SCAN with spin–orbit coupling", "program": "dft", "known_error": "In our tests on 11 semiconductors with no atom heavier than tellurium, r²SCAN's split-off energies were typically 5% under the measured ones (in Carrier and Wei, arXiv:cond-mat/0403409), while its gaps are usually too narrow, and its spin splittings have had only one test against measurement (Sakano et al., arXiv:1205.3005)."}, "notes": ["The bands, and so the gap, were made self-consistent with spin–orbit coupling, with no atom moved.", "The crystal has an inversion, which with time reversal keeps every level twofold, so no band's spins are split.", "Coordinates of k are in the reciprocal axes of the conventional cell.", "The remaining notes are on the crystal's structure and ground state.", "With spin–orbit coupling a gap in r²SCAN is usually too narrow, so it needn't be nearer the real one than the gap without."], "caution": "The crystal's structure or ground state is in some doubt; see the notes after the results.", "values": {"r²SCAN_gap_without_the_coupling_eV": 6.03, "r²SCAN_gap_with_the_coupling_eV": 4.89, "valence_top_at": "near k = (0.33, 0, 0)", "conduction_bottom_at": "Γ", "valence_spin_splitting_meV": 0, "valence_spin_splitting_coefficient_α_eV_Å": 0, "conduction_spin_splitting_meV": 0, "conduction_spin_splitting_coefficient_α_eV_Å": 0}, "structure": {"cell": {"a": 8.769, "b": 12.963, "c": 9.127}, "sites": [["Bi", "4c", 0.0227, 0.25, 0.0641], ["P", "4c", 0.4315, 0.25, 0.0036], ["P", "8d", 0.0082, 0.5835, 0.2976], ["P", "8d", 0.2438, 0.5634, 0.7714], ["O", "4c", 0.2745, 0.25, 0.9426], ["O", "4c", 0.4645, 0.25, 0.1619], ["O", "8d", 0.007, 0.634, 0.1546], ["O", "8d", 0.0258, 0.1544, 0.5673], ["O", "8d", 0.114, 0.5031, 0.6793], ["O", "8d", 0.1571, 0.111, 0.1585], ["O", "8d", 0.1635, 0.5317, 0.3434], ["O", "8d", 0.1763, 0.623, 0.8926]], "relaxed_in": "r²SCAN", "starting_structure": "a calculated one from the Materials Project"}, "ground_state": {"method": "r²SCAN", "program": "dft", "energy_above_hull_meV_per_atom": 0, "magnetic_order": "none"}, "notes_on_the_results": {"notes": ["Without the coupling, neither edge is a threefold level that lies clear of the other bands, so no split-off energy is given.", "The remaining notes are on the crystal's structure and ground state.", "The ground state's band edges weren't searched for again with spin–orbit coupling, so its gap with that may be too wide.", "Without spin–orbit coupling, a wide gap in r²SCAN of an oxide of Bi is typically within about 10% of the measured edge of absorption."]}, "run_times": {"this_property": ["r²SCAN+SOC single point with band energies (80 atoms, 12 k-points, with a search for the band edges over many further k-points): 65 s on 16 vCPUs (AMD EPYC)."]}}